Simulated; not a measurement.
{"formula": "ReP2O7", "space_group": "P-1", "property": "magnetic ground state among collinear orders", "method": {"name": "r²SCAN", "program": "dft", "known_error": "On insulators without a U in our tests, it told rightly whether a magnet has a net moment or is an antiferromagnet in 124 of 135, missed measured ordered moments by 0.4 μB on average, and gave an order to 9 of 22 that really have none. Its competing phases and elements may have used any of our builds. Put on one zero, their energies agreed within 0.13 meV per atom in nine of ten, but about one magnetic run in fifty ended in another state."}, "notes": ["The moments are spins alone, and a site's is that within a sphere whose radius is about 0.4 of its atom's shortest bond. That holds only a third to three quarters of a 4d or 5d ion's spin.", "A label such as Re1 counts that element's sites, in the structure's order.", "The values with spin–orbit coupling rest on a further run, with no atom moved and the spins started along c. All the others leave it out.", "With spin–orbit coupling a gap in r²SCAN is usually too narrow, so it needn't be nearer the real one than the gap without.", "The magnetic orders were compared without spin–orbit coupling, which is strong on Re, and can change which is lowest."], "caution": "Some of these results are doubtful; see the notes after them.", "values": {"magnetic_order": "antiferromagnetic", "kind_of_order_is_decided_in_this_method": true, "net_moment_μB_per_formula_unit": 0.0, "site_moments_μB": {"Re1": [1.47, -1.47], "Re2": [1.48, -1.48], "O1": [0.04, -0.04], "O2": [0.04, -0.04], "O4": [0.04, -0.04], "O5": [0.04, -0.04], "O6": [0.04, -0.04], "O7": [0.04, -0.04]}, "with_spin_orbit": {"sizes_of_spin_moments_μB": {"Re": 1.44}}, "without_it_on_the_same_k_points": {"sizes_of_spin_moments_μB": {"Re": 1.47}}, "list_of_orders": [{"order": "the ground state's order (spins opposed in all of the Re1–Re1 pairs at 4.88 Å, all of the Re2–Re2 pairs at 4.88 Å, all of the Re1–Re2 pairs at 5.29 Å, all at 5.64 Å and all of the Re1–Re1 pairs at 6.99 Å)", "energy_meV_per_magnetic_atom": -16.5}, {"order": "spins opposed in all of the Re1–Re1 pairs at 4.88 Å, all of the Re2–Re2 pairs at 4.88 Å, half of the Re1–Re2 pairs at 5.29 Å, half at 5.64 Å and all of the Re1–Re1 pairs at 6.99 Å", "energy_meV_per_magnetic_atom": -13.8}, {"order": "spins opposed in all of the Re1–Re1 pairs at 4.88 Å, all of the Re2–Re2 pairs at 4.88 Å, none of the Re1–Re2 pairs at 5.29 Å, all at 5.64 Å and none of the Re1–Re1 pairs at 6.99 Å", "energy_meV_per_magnetic_atom": -13.5}, {"order": "parallel spins", "energy_meV_per_magnetic_atom": 0}]}, "structure": {"cell": {"a": 4.88, "b": 6.988, "c": 8.15, "alpha": 91.68, "beta": 93.13, "gamma": 106.51}, "sites": [["Re", "1a", 0, 0, 0], ["Re", "1h", 0.5, 0.5, 0.5], ["P", "2i", 0.023, 0.6392, 0.2622], ["P", "2i", 0.3769, 0.7484, 0.8123], ["O", "2i", 0.137, 0.3316, 0.5883], ["O", "2i", 0.1114, 0.8225, 0.1621], ["O", "2i", 0.1897, 0.5303, 0.8577], ["O", "2i", 0.1918, 0.8891, 0.8234], ["O", "2i", 0.2839, 0.5694, 0.3059], ["O", "2i", 0.3726, 0.2067, 0.0603], ["O", "2i", 0.4578, 0.7339, 0.6355]], "relaxed_in": "r²SCAN", "starting_structure": "a calculated one from the Open Quantum Materials Database"}, "ground_state": {"method": "r²SCAN", "program": "dft", "energy_above_hull_meV_per_atom": 0}, "notes_on_the_results": {"notes": ["By their coarse meshes of k-points, the list's energies can be several meV off.", "Spins are opposed in all of the Re1–Re1 pairs at 4.88 Å and in all of the Re2–Re2 pairs at 4.88 Å. The spins form alternating (110) layers, 3.4 Å apart.", "This is the lowest state found from 14 collinear starts. The list's distances and energies, per Re, are from rougher runs with fewer k-points, on the structure relaxed from parallel spins. With the full k-points, and relaxed only where that promised a gain, this state lies 16.5 meV per Re below parallel spins. Relaxing this order promised next to no gain, so its structure is the one to which the parallel start relaxed. The list leaves out further states, from −13.4 up.", "The ground state's band edges weren't searched for again with spin–orbit coupling, so its gap with that may be too wide.", "Without a U, the gap in r²SCAN of a compound with moments on an open d shell can be several times too narrow."]}}